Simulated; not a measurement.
{"formula": "W2NiIr9", "space_group": "P4/mmm", "property": "magnetic ground state among collinear orders", "method": {"name": "r²SCAN", "program": "dft", "known_error": "On metals of V to Ni other than oxides and halides in our tests, it told rightly whether a magnet has a net moment or is an antiferromagnet in 82 of 96, made strong magnets' net moments 14% too large on average, and gave moments to 13 of 22 that have no magnetic order. Its competing phases and elements may have used any of our builds. Put on one zero, their energies agreed within 0.13 meV per atom in nine of ten, but about one magnetic run in fifty ended in another state."}, "notes": ["The moments are spins alone, and a site's is that within a sphere whose radius is about 0.4 of its atom's shortest bond.", "The values with spin–orbit coupling rest on a further run, with no atom moved and the spins started along c. All the others leave it out.", "Plain r²SCAN's moments in the antiferromagnetic metals that we tested were about right where the measured ones are large, but 1 to 2 μB too high where those are about 2 μB or less. Plain r²SCAN also gives moments, small or large, to many metals that have no magnetic order."], "caution": "Some of these results are doubtful; see the notes after them.", "structure": {"cell": {"a": 3.852, "c": 11.478}, "sites": [["W", "2g", 0, 0, 0.3245], ["Ni", "1a", 0, 0, 0], ["Ir", "1c", 0.5, 0.5, 0], ["Ir", "2e", 0, 0.5, 0.5], ["Ir", "2h", 0.5, 0.5, 0.3335], ["Ir", "4i", 0, 0.5, 0.1674]], "relaxed_in": "r²SCAN", "starting_structure": "a calculated one from the Alexandria database"}, "values": {"magnetic_order": "antiferromagnetic", "kind_of_order_is_decided_in_this_method": true, "net_moment_μB_per_formula_unit": 0.0, "site_moments_μB": {"Ni": [0.79, -0.79]}, "with_spin_orbit": {"sizes_of_spin_moments_μB": {"Ni": 0.75}}, "without_it_on_the_same_k_points": {"sizes_of_spin_moments_μB": {"Ni": 0.79}}, "list_of_orders": [{"order": "the ground state's order (spins opposed in half of the Ni–Ni pairs at 3.85 Å and all at 11.47 Å)", "energy_meV_per_magnetic_atom": -47}, {"order": "spins opposed in half of the Ni–Ni pairs at 3.85 Å and none at 11.47 Å", "energy_meV_per_magnetic_atom": -46}, {"order": "no moments", "energy_meV_per_magnetic_atom": 0}]}, "ground_state": {"method": "r²SCAN", "program": "dft", "energy_above_hull_meV_per_atom": 14}, "notes_on_the_results": {"notes": ["By their coarse meshes of k-points, the list's energies can be several meV off.", "Spins are opposed in half of the Ni–Ni pairs at 3.85 Å and in all at 5.45 Å. The spins form alternating (101) layers, 3.7 Å apart. Only some starts reach its moments, and DFT often gives such a metal moments that the real one lacks, so this one's may not be real.", "This is the lowest state found from nine collinear starts. The list's distances and energies, per Ni, are from rougher runs with fewer k-points, on the structure relaxed from parallel spins. With the two compared states relaxed and with the full k-points, this state lies 27 meV per Ni below the state without moments."]}}